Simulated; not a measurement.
{"formula": "ScAgGa", "space_group": "P6_3/mmc", "property": "plasma frequency and Fermi velocity", "method": {"name": "r²SCAN", "program": "The DFT code and BoltzTraP2 26.3.1", "known_error": "In our tests on 28 metals, its plasma frequencies missed the measured ones by 13% in the median and were mostly too high, most of all in the magnets Fe and FeSn, at 1.7 and 2.6 times the measured."}, "notes": ["BoltzTraP2 interpolated the bands from 935 irreducible k-points. The sums over the Fermi surface are at 300 K, without spin–orbit coupling. The plasma frequency is Drude's, unscreened. All electrons are taken to have one mean free path λ, which isn't calculated. Correlations that make electrons heavier are left out.", "These are the figures of the magnetic order that is given, and can change much with that order."], "caution": "The crystal's structure or ground state is in some doubt; see the notes after the results.", "values": {"plasma_frequency_eV": 5.14, "rms_fermi_velocity_1e5_m_per_s": 5.68, "resistivity_times_mean_free_path_1e-16_ohm_m2": 11.4, "lowest_plasma_frequency_eV": 4.19, "highest_plasma_frequency_eV": 6.64, "resistivity_times_mean_free_path_along_best_axis_1e-16_ohm_m2": 7.33, "resistivity_times_mean_free_path_along_worst_axis_1e-16_ohm_m2": 15.8, "spin_polarisation_of_current_percent": 3}, "structure": {"cell": {"a": 4.467, "c": 6.381}, "sites": [["Sc", "2a", 0, 0, 0], ["Ag", "2c", "1/3", "2/3", 0.25], ["Ga", "2d", "1/3", "2/3", 0.75]], "relaxed_in": "r²SCAN", "starting_structure": "a calculated one from the Alexandria database"}, "ground_state": {"method": "r²SCAN", "program": "dft", "energy_above_hull_meV_per_atom": 28, "magnetic_order": "ferromagnetic", "kind_of_order_is_decided_in_this_method": false}, "notes_on_the_results": {"notes": ["The plasma frequency is 4.19 eV in the ab plane and 6.64 along c, with a root mean square of 5.14.", "The resistivity times λ is 15.8 × 10⁻¹⁶ Ω m² in the ab plane and 7.33 along c, with a harmonic mean of 11.4.", "The mean plasma frequency is 3.69 eV for the majority spin and 3.58 eV for the minority spin, which add in squares. In these sums the two spins have 0.37 and 0.20 states per eV and atom, with root-mean-square velocities of 5.05 and 6.69 × 10⁵ m/s. With one relaxation time, the current's spin polarisation is 3%, in favour of the majority spin.", "The remaining notes are on the crystal's structure and ground state.", "The crystal lies 28 meV per atom above another structure of this formula, one built by analogy with a form of CeAgGa, in space group Imm2.", "The magnetic order is undecided, since the lowest states are too close to rank with confidence. DFT often gives a metal weak moments that the real one lacks, so this one's may not be real."]}, "run_times": {"this_property": ["r²SCAN single point with band energies (6 atoms, 968 k-points, bands at 80 k-points, spin-polarised): 47 s on 4 vCPUs (Intel Xeon).", "r²SCAN single point with band energies, 6 runs (6 atoms, 968 k-points, spin-polarised): from 13 s (bands at 162 k-points) to 24 s (bands at 935 k-points) on 16 vCPUs (Intel Xeon), summing to 1.7 min.", "BoltzTraP2, band interpolation and Boltzmann transport, 4 runs (6 atoms, 14 bands): from 9 s (80 irreducible k-points) to 23 s (935 irreducible k-points) on 4 vCPUs (AMD EPYC), summing to 67 s.", "Together these used 35 vCPU-minutes."]}}